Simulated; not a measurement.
{"formula": "FeCoAs", "space_group": "P-62m", "property": "orbital make-up of the electronic states", "method": {"name": "r²SCAN, with Löwdin's projections of the states", "program": "our DFT code", "known_error": "In our tests on 61 crystals, our DFT code and VASP agreed within 0.05 eV on a centre and 1 point on a share nine times in ten, but another choice of orbitals often changes a share by 10 to 60% of itself, and typically moves a centre by 0.1 eV, or by 0.3 for an early metal's d and 0.7 for a metal's p."}, "notes": ["Our DFT code projects the states on free atoms' orbitals, made orthogonal by Löwdin's method, and our own script averages over energy, so counts and shares are approximate.", "A shell's centre is the mean energy of the middle 80% of its filled states, over all its element's atoms, and its marks are the means around their 10% and 90% points. Its count includes its share of the bonds, so a formally empty shell has one too.", "Energies are from the Fermi level, and states are counted down to −12 eV, or −17 for As 4s and As 4p. A shell may have gaps between its marks, so its centre is a mean and needn't be a level. Weight in a distant band can pull a mark far out, and the centre too.", "Densities of states are of both spins, and are converged to about 5%, except beside narrow peaks and in dips. Those at the Fermi level are averaged over about 0.1 eV, so beside a steep edge they take in its tail.", "The rest of the states lies in shells that aren't named, such as most elements' outer s, or in no orbital, as between the atoms. Most metals' empty p shells aren't projected on, so their neighbours' counts and shares take in part of that weight.", "The remaining notes are on the crystal's structure and ground state.", "r²SCAN puts the magnetic metals Cr, Fe and Co too low in energy beside many of their compounds, so one that has been made can seem unstable, most of all where that element is among its competing phases.", "r²SCAN can give a metal moments that are too large, or that the real one lacks, and can choose the wrong order."], "values": {"filled_shells": {"Fe 3d": {"electrons_per_atom": 6.7, "centre_eV": -3.07, "lower_mark_eV": -5.2, "upper_mark_eV": -0.7}, "Co 3d": {"electrons_per_atom": 8.0, "centre_eV": -1.9, "lower_mark_eV": -4.4, "upper_mark_eV": -0.7}, "As 4s": {"electrons_per_atom": 1.6, "centre_eV": -12.92, "lower_mark_eV": -13.9, "upper_mark_eV": -8.8}, "As 4p": {"electrons_per_atom": 3.9, "centre_eV": -5.37, "lower_mark_eV": -7.4, "upper_mark_eV": -2.3}}, "states_at_the_fermi_level_per_eV_per_atom": 0.28, "mean_states_per_eV_per_atom_in_ranges_from_the_fermi_level": {"−1.5 to 0 eV": 1.17, "−0.3 to 0 eV": 0.6, "0 to 0.3 eV": 0.59, "0 to 1.5 eV": 0.77}, "shares_at_the_fermi_level_percent": {"Fe 3d": 47, "Co 3d": 41, "As 4p": 7, "As 4s": 1, "the rest": 4}, "states_at_the_fermi_level_per_eV_per_atom_of_its_element": {"Fe 3d": 0.39, "Co 3d": 0.34, "As 4s": 0.011, "As 4p": 0.057}}, "structure": {"cell": {"a": 6.005, "c": 3.59}, "sites": [["Fe", "3f", 0.4055, 0, 0], ["Co", "3g", 0.7469, 0, 0.5], ["As", "1a", 0, 0, 0], ["As", "2d", "1/3", "2/3", 0.5]], "relaxed_in": "r²SCAN", "starting_structure": "a calculated one from the Open Quantum Materials Database"}, "ground_state": {"method": "r²SCAN", "program": "our DFT code", "energy_above_hull_meV_per_atom": 201, "magnetic_order": "antiferromagnetic"}, "notes_on_the_results": {"notes": ["Within 1.5 eV of the Fermi level the density of states, per eV and atom and averaged over about 0.1 eV, is highest (1.93) at −1.35 eV. It stays above half of that from −2.08 to −0.73 eV. Within 1.5 eV of the Fermi level it is lowest (0.27) at +0.05 eV."]}, "run_times": {"this_property": ["Our DFT code, r²SCAN single point with density of states (18 atoms, 245 k-points, 1,521-point k-mesh for the density of states, spin-polarised): 43 s on 16 vCPUs (AMD EPYC)."]}}